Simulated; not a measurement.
{"formula": "Ca2RuZn3", "space_group": "R-3m", "property": "relaxed structure and formation energy", "method": {"name": "r²SCAN", "program": "dft", "known_error": "On alloys and other crystals with few anions or none in our tests, it missed measured formation enthalpies by 0.05 eV per atom and volumes by 1.5% on average. Its competing phases and elements may have used one too. Put on one zero, their energies agreed within 0.13 meV per atom in nine of ten, but about one magnetic run in fifty ended in another state."}, "notes": ["A learned potential took the relaxation's first steps, and DFT finished it. No distortion of lower symmetry was looked for, except any that an order of spins or orbitals brings, so the crystal may be unstable against one.", "The hull is built from a list of measured and predicted phases of these elements, in the same method. Most of those were relaxed by a learned potential and then loosely by DFT, which in a few left the potential's cell as it was.", "In our tests the cohesive energies of 22 transition metals missed by 0.4 eV per atom on average, and a compound carries its elements' errors in proportion.", "The states at the Fermi level are averaged over about 0.1 eV.", "The formation energy is relative to fcc Ca, hcp Ru and hcp Zn.", "Our list of phases has no other structure of this formula, so none was compared."], "structure": {"cell": {"a": 5.437, "c": 13.059}, "sites": [["Ca", "6c", 0, 0, 0.3721], ["Ru", "3a", 0, 0, 0], ["Zn", "9d", 0.5, 0, 0.5]], "relaxed_in": "r²SCAN", "before_relaxation": {"source": "a calculated one from the Alexandria database", "space_group": "R-3m", "cell": {"a": 5.503, "c": 13.136}, "sites": [["Ca", "6c", 0, 0, 0.3722], ["Ru", "3a", 0, 0, 0], ["Zn", "9d", 0.5, 0, 0.5]]}}, "values": {"formation_energy_eV_per_atom": -0.261, "energy_above_hull_meV_per_atom": 0, "cohesive_energy_eV_per_atom": 2.74, "band_gap_eV": 0.0, "states_at_fermi_level_per_eV_per_atom": 0.46, "unenhanced_sommerfeld_coefficient_mJ_per_K2_per_mol_of_atoms": 1.09, "density_g_per_cm3": 5.62, "volume_Å3_per_atom": 18.58, "magnetic_order": "none", "dimensions_of_bonding": 3, "is_polar": false, "nearest_neighbours_Å": {"Ru–Zn": 2.68, "Ca–Zn": 3.11}, "neighbours": {"Ca": "9 Zn (3 at 3.11 and 6 at 3.19 Å), 3 Ru at 3.18 Å and 4 Ca (3 at 3.30 and 1 at 3.34 Å)", "Ru": "6 Zn at 2.68 Å and 6 Ca at 3.18 Å [icosahedron]", "Zn": "2 Ru at 2.68 Å, 4 Zn at 2.72 Å and 6 Ca (2 at 3.11 and 4 at 3.19 Å) [icosahedron]"}, "lowest_mixture_of_other_formulas": [{"formula": "CaZn2", "space_group": "Imma", "share_of_atoms": 0.5, "formation_energy_eV_per_atom": -0.318, "structure_is_from": "the Materials Project"}, {"formula": "CaRuZn", "space_group": "Imma", "share_of_atoms": 0.5, "formation_energy_eV_per_atom": -0.189, "structure_is_from": "Alexandria"}], "energy_above_that_mixture_meV_per_atom": -8}, "notes_on_the_results": {"notes": ["The relaxed crystal is itself among the listed phases, one from Alexandria.", "No lower state came from starting with parallel or opposed spins."]}, "run_times": {"relaxation_and_ground_state": ["The learned potential PET-MAD, first guess at the structure, which DFT may not use (6 atoms): 27 s on 4 vCPUs (AMD EPYC).", "r²SCAN single point, 11 runs: from 4 s (6 atoms, 432 k-points, light settings) to 24 s (12 atoms, 200 k-points, spin-polarised, light settings) on 4 vCPUs, summing to 1.8 min.", "r²SCAN relaxation (6 atoms, 7×7×7 k-mesh, 5 steps): 9 s on 4 vCPUs (AMD EPYC).", "r²SCAN single point with band energies (6 atoms, 432 k-points, bands at 189 k-points): 10 s on 4 vCPUs (AMD EPYC 9R45).", "Together these used 10 vCPU-minutes."]}}